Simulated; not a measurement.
{"material": "amorphous Al₃₄Sn₃₂In₂₀Ga₁₄ oxide", "nominal_atomic_percent": {"Al": 12.78, "Ga": 5.26, "In": 7.52, "O": 62.41, "Sn": 12.03}, "how_its_cells_were_made": "The learned potential PET-MAD-S 1.6 cooled 6 melts of about 100 atoms (starting temperature 3400 to 4000 K) at 75 to 88 K/ps, with its pressure corrected to DFT's, to 45% of their starting temperature, and then to 300 K in a few ps. VASP, in r²SCAN+rVV10 without spin, then relaxed each glass's atoms and volume at 0 K. Springs kept the hot anions from pairing. So fast a quench leaves more disorder than a real glass has, and the composition may really crystallise or unmix.", "cells": 6, "density": {"method": "The volume that VASP's r²SCAN+rVV10 gave after the learned potential's quench.", "known_error": "It was 4% from the measured density (root mean square) in 45 oxide glasses and dense films.", "g_per_cm3": 5.42}, "thermal_conductivity": {"method": "Calculated by the harmonic theory of Allen and Feldman, in r²SCAN+rVV10 without spin, by our plane-wave PAW DFT code. That relaxed each cell's atoms again at its volume, to 0.003 eV/Å, and found its force constants by perturbation theory, at 500 eV and Γ. They were interpolated to 4×4×4 wavevectors, with the long-ranged forces of the Born charges. A mode's diffusivity sums its couplings to the others by the heat flux, and we gave that sum's delta function a Gaussian's standard deviation of 1.2 to 1.3 meV, which is four spacings of the lower half of the modes. The modes have Bose–Einstein statistics, and the structure is frozen at every temperature. Anharmonicity, the long free paths of sound waves, any electrons' heat and a film's interfaces are left out.", "known_error": "It usually reads low, and it failed its check on films. For about 55 bulk oxide glasses at room temperature, it gave a median 0.8 of the measured value, and 0.65 to 1.1 for eight in ten. About a quarter of those were measured as diffusivities, which we multiplied by our own heat capacities. For 19 oxide and nitride films the median was 0.8 too, but that range was 0.5 to 1.6, and it predicted the changes between one laboratory's films no better than assuming none. In–Zn and In–Ga–Zn oxides read 0.45 to 0.75, and no oxide of Hf or Zr could be checked. Other temperatures are nearly unchecked, and the cold values can be much lower still, as Si₃N₄'s was at 100 K.", "numerical_tests": "In tests on three to fourteen oxide cells each, other k-points, a higher cutoff or HSE06 moved the value at 300 K by under 2%. Twice the atoms moved Al₂O₃'s by 2%, and SiO₂'s by −1 ± 8%. VASP's force constants, with our own sum, agreed within 3% in two cells.", "cautions": ["Some of these results are doubtful; see the notes after them."], "at_300_k_w_per_m_k": 0.818, "its_standard_error_over_the_cells": 0.01, "by_cell_at_300_k_w_per_m_k": {"1": 0.809, "2": 0.882, "3": 0.789, "4": 0.835, "5": 0.792, "6": 0.799}, "thermal_diffusivity_at_300_k_mm2_per_s": 0.335, "by_temperature_w_per_m_k": {"100 K": 0.408, "150 K": 0.564, "200 K": 0.677, "250 K": 0.759, "300 K": 0.818, "400 K": 0.893, "500 K": 0.935, "600 K": 0.96}, "notes_on_the_results": {"cautions": ["In cell 2, the Bragg reflections are near or over our limit for a glass, so there may be some crystalline order."]}}, "minimum_thermal_conductivity": {"method": "Cahill and Pohl's formula, for comparison, with the speeds of sound from Voigt's averages of VASP's r²SCAN+rVV10 elastic constants. For those a learned potential proposed how the ions follow a strain.", "known_error": "For about 75 oxides and nitrides, the value at 300 K was a median 1.0 times the measured one, and 0.7 to 1.6 for eight in ten. Such cells' Young's moduli average about a fifth under the measured ones, so the speeds are probably a tenth low.", "longitudinal_and_transverse_speeds_km_per_s": [5.71, 2.99], "at_300_k_w_per_m_k": 1.1, "at_high_temperature_w_per_m_k": 1.2}, "thermodynamics": {"method": "Our harmonic sums over the same r²SCAN+rVV10 modes of our DFT code, at constant volume.", "known_error": "They weren't checked against measurements. They leave out anharmonicity, expansion, the glass transition and the configurational entropy.", "heat_capacity_j_per_g_k": {"100 K": 0.173, "150 K": 0.267, "200 K": 0.345, "250 K": 0.405, "300 K": 0.451, "400 K": 0.511, "500 K": 0.546, "600 K": 0.567}, "vibrational_entropy_at_300_k_j_per_k_and_mole_of_atoms": 17.9, "zero_point_energy_mev_per_atom": 74.8}, "vibrations": {"method": "Our sums over the same harmonic r²SCAN+rVV10 modes and Allen–Feldman diffusivities of our DFT code, with the cells pooled. A participation ratio is 1 where all atoms share a mode's energy equally.", "known_error": "They weren't checked against measurements. In four cells of various glasses, VASP's wavenumbers agreed within about 5 cm⁻¹ (root mean square). So small a cell describes the lowest band poorly, and overstates a localised mode's participation ratio.", "columns": ["per cent of the modes", "their mean diffusivity in mm²/s", "per cent of the conductivity at 300 K", "their mean participation ratio at Γ", "per cent of the infrared intensity at Γ, by the Born charges of every cell"], "by_wavenumber_per_cm": {"0 to 100": [7.0, 0.641, 18.4, 0.22, 0.9], "100 to 200": [17.1, 0.422, 28.6, 0.32, 4.4], "200 to 300": [15.7, 0.327, 18.9, 0.4, 10.5], "300 to 400": [13.3, 0.267, 11.7, 0.38, 12.7], "400 to 500": [12.3, 0.241, 8.4, 0.32, 17.9], "500 to 600": [11.8, 0.24, 6.8, 0.29, 19.7], "600 to 700": [10.2, 0.216, 4.3, 0.23, 16.4], "700 to 800": [8.0, 0.177, 2.2, 0.16, 11.4], "800 to 900": [4.0, 0.126, 0.6, 0.1, 5.0], "900 to 1000": [0.5, 0.045, 0.0, 0.03, 0.9], "1000 to 1100": [0.1, 0.009, 0.0, 0.02, 0.3]}}, "dielectric_response": {"method": "Perturbation theory in r²SCAN+rVV10 by our DFT code, on a shifted 2×2×2 mesh, with the ions' part from the harmonic modes at Γ. One soft mode can dominate that part in a cell, so these are medians over every cell.", "known_error": "These weren't themselves checked against measurements. In 356 oxide cells both constants were a median 2% above those of a method in VASP, whose static constant erred by about 25% against measured oxides. That one was 1.6 to 1.8 times too high for five of nine films with much La or Zr, and only 0.4 to 0.6 of the four highest measured constants, those of Nb₂O₅, SrTa₂O₆, LaLuO₃ and a bismuth borate.", "electronic_dielectric_constant": 3.68, "static_dielectric_constant": 11.6, "mean_born_charges_e": {"Al": 2.85, "Ga": 3.0, "In": 3.28, "O": -1.99, "Sn": 3.95}}, "run_times": ["r²SCAN+rVV10 relaxation, perturbation theory with a field and Allen–Feldman sums in our DFT code, 6 runs (96 to 101 atoms): 471 to 600 s each on 16 vCPUs (AMD EPYC)."]}